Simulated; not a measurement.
{"property": "hyperfine couplings of a paramagnetic defect, as ESR and ENDOR would see them", "host": "bixbyite Y₂O₃", "formula": "Y2O3", "defect": "Zr on a site of Y next to an interstitial O", "symbol": "Zr_Y–O_i", "charge": 0, "spin_S": "1/2", "lies_on": "site 2 of Y's 2 kinds (6 O at a mean 2.28 Å in the crystal)", "method": "Every coupling is calculated by DFT, and not measured, in the plane-wave PAW program VASP 6.6.1 (a patched build), with the tensors as in Szász, Hornos, Marsman and Gali (Phys. Rev. B 88, 075202). Each is under its method's name: the screened hybrid HSE06; DD-PBE0, an unscreened hybrid with a share of 1/ε∞ = 0.267 of exact exchange (with ε∞ from r²SCAN in our DFT code); the meta-GGA r²SCAN; or the GGA PBEsol. With less exact exchange a trapped carrier tends to spread further. The cell has 160 sites, on r²SCAN's lattice from our DFT code, with the Γ point alone, a cutoff of 400 eV and the PAW files O, Y_sv and Zr_sv_GW. The starting structure and the spin came from an earlier search over sites, shapes and spins, in r²SCAN and HSE06 in our DFT code. HSE06 relaxed it at that spin, aiming at forces under 0.05 eV/Å. Each method was then made self-consistent at that one structure and spin, from HSE06's orbitals. The contact term includes VASP's perturbative term for the core's polarisation at O, which VASP finds with a GGA's potential in every method. It leaves out the frozen core's polarisation at Y and Zr. The calculation is scalar-relativistic, with no spin–orbit coupling, and so has no g shift and no orbital term. It has no vibrations either. Nuclear spins, moments and abundances are from EasySpin's table, after Stone (IAEA INDC(NDS)-0658 and 0650).", "lab_check": "For nuclei other than transition-metal guests' own, the method passed its check against 73 measured couplings of 45 centres: HSE06's median error in a coupling's size was 7%, with 65 within 30%. DD-PBE0's was 7%, r²SCAN's 10% and PBEsol's 19%. HSE06's median error in 16 measured quadrupole couplings' sizes was 8%, and 58 of 71 centres had the point group of their source's model. Signs weren't checked, and many of the measured values were read from abstracts or from others' tables. Another 8 measured centres have no finished calculation.", "known_error": "In tests in HSE06 on a few centres, the largest coupling of the atom with the most spin changed by up to 7% in a cell twice as large (5 centres, in SiC, AlN, Si₃N₄ and HfO₂), by up to 3% with a higher cutoff and finer grids (9 centres), and by under 1% when relaxed further (10). In the first two of those tests, weaker couplings changed by up to 11% and 6%. All of those were at the Γ point. For five more centres in smaller cells of InGaZnO₄, In₂O₃ and ZnO, three of them at a mean-value point, the higher cutoff and finer grids changed none by over 4%. In narrower gaps the spin reaches further, and the errors are larger: for Se⁺ in Si, in PBEsol, 512 sites on a mesh changed the nearest Si's coupling by about 20%, and a weaker one by over a factor of two. Each PAW file was tested on a few small radicals or free ions, against all-electron X2C in PySCF in the same functional, with the coupling's operator by our own code. Each isotope below has VASP's error in a for the worst test with s-like spin, and for the worst with pure p or d spin, whose a comes from polarisation alone, where there was such a test. Those errors are percentages of the all-electron HSE06 value, and a positive one lies on the side away from zero. With p or d spin, much of r²SCAN's and PBEsol's difference from HSE06 in a is this error in the core's treatment, so b and the atoms' spins compare the functionals more fairly. The field gradients weren't tested in that way. Quadrupole couplings of B, Zn, Ga, Ge and In may be somewhat off. Searching 61 defects again, with three times the random moves, found a lower state at 7 of their 183 stable charges (4%).", "definitions": "Couplings are for H = S·A·I, with the state's whole spin S, and include the sign of the isotope's magnetic moment. The isotropic part a is the contact term. The axial part b is half of the dipolar principal value of largest size, so an axial tensor has a + 2b along its axis and a − b across it. At g = 2, 28.0 MHz splits a line by 1 mT. Vzz is the electric field gradient's principal value of largest size, and η is |Vxx − Vyy|/|Vzz|. In the methods other than HSE06, b and Vzz are from the principal values whose axes lie nearest to HSE06's. An atom's spin is the net spin, in electrons, of all the space that is nearer to it than to any other atom, so a vacancy's is shared among its neighbours. The parts by angular momentum are those within its PAW sphere, which misses much of a diffuse orbital and can take in some of a neighbour's. Places are in Å from the defect's middle. They and the axes are in the Cartesian frame of the primitive cell below. A small v is a vacancy.", "notes": ["In the search this charge was never the lowest, at any Fermi level in the gap, so it would be seen only out of equilibrium, as after light or irradiation.", "A small a of Zr is rough, and wasn't used in finding the point group. The couplings were calculated with VASP's fine grid doubled. "], "structure_in_HSE06": {"in_words": "One O lies between the sites, with 1 Zr at 2.12 Å, 5 O at 2.17 to 2.75 Å and 3 Y at 2.30 to 2.52 Å. One Zr lies on a 6-fold site of Y, with 7 O at 2.12 to 2.25 Å. Those two atoms are 2.12 Å apart.", "atoms_as_element_x_y_z_spin": ["O 0.74 -0.65 0.38 0.60", "Zr -0.74 0.65 -0.38 -0.02", "O -1.67 -0.59 1.09 0.02", "O 0.76 1.91 0.52 0.00", "O 0.82 -0.13 -1.72 0.35", "O -1.96 2.10 0.71 0.00", "O -1.91 -0.69 -1.67 0.00", "O -1.45 2.03 -2.01 0.00", "Y 2.25 -1.93 -0.79 -0.01", "Y 2.15 0.60 1.95 0.00", "Y -0.31 -2.25 2.02 0.01", "O 1.30 -3.26 0.75 0.00", "O 3.46 -0.81 0.73 0.00", "O 0.75 -0.68 3.20 0.03"]}, "spin_on_all_atoms_by_element": {"HSE06": {"O": 1.01, "Y": 0.0, "Zr": -0.02}, "DD-PBE0": {"O": 1.01, "Y": 0.0, "Zr": -0.02}, "r²SCAN": {"O": 1.01, "Y": 0.0, "Zr": -0.02}, "PBEsol": {"O": 1.0, "Y": 0.01, "Zr": -0.01}}, "isotopes": {"¹⁷O": {"I": "5/2", "γ/2π_MHz/T": -5.774, "Q_barn": -0.0256, "natural_abundance_percent": 0.038, "tests_on_radicals": {"with s-like spin": {"all_electron_a_in_HSE06_MHz": -275, "VASP's_error_percent": {"HSE06": 3, "r²SCAN": 15, "PBEsol": 6}}, "with pure p spin": {"all_electron_a_in_HSE06_MHz": -58.8, "VASP's_error_percent": {"HSE06": 5, "r²SCAN": 69, "PBEsol": 19}}, "VASP's_error_in_b_in_HSE06_percent": 2}}, "⁹¹Zr": {"I": "5/2", "γ/2π_MHz/T": -3.975, "Q_barn": -0.176, "natural_abundance_percent": 11.22, "tests_on_radicals": {"with pure d spin": {"all_electron_a_in_HSE06_MHz": 241, "VASP's_error_percent": {"HSE06": 16, "r²SCAN": 58}}, "with s-like spin": {"all_electron_a_in_HSE06_MHz": -255, "VASP's_error_percent": {"HSE06": -12, "r²SCAN": -9, "PBEsol": -10}}, "VASP's_error_in_b_in_HSE06_percent": 0}}, "⁸⁹Y": {"I": "1/2", "γ/2π_MHz/T": -2.095, "natural_abundance_percent": 100.0, "tests_on_radicals": {"with pure d spin": "none", "with s-like spin": {"all_electron_a_in_HSE06_MHz": -782, "VASP's_error_percent": {"HSE06": 3, "r²SCAN": 4, "PBEsol": 3}}, "VASP's_error_in_b_in_HSE06_percent": 8}}}, "about_the_shells": "No symmetry was imposed on the runs. The approximate point group has those of the crystal's operations that keep the nearby atoms within 0.07 Å (0.2 Å in a flexible network, if its bonds match), and the main spins and their couplings within 15%, in HSE06 or on a mesh if one was run. Spins and tensors are averaged over it, since the supercell and its k-point often have less symmetry than the defect. Where they split like nuclei by more than that, the group found is too low. A shell is the nuclei of one element that lie about as far from the defect's middle and whose principal values match within about 5% of the largest, by symmetry or by chance. Its values are their mean, and its place, neighbours and axis are those of one of them. Only the defect's own atoms, those with the most spin and the most strongly coupled are given, and none that lies nearly as close to the defect's image in the next cell. The values are for one frozen structure, whose spin can be gathered on fewer atoms than ESR finds. A real centre that hops or tunnels between like distortions shows their average, and one on another of the host's sites may differ.", "approximate_point_group": "C1", "shells": [{"nucleus": "¹⁷O", "count": 1, "role": "the defect's own and the one with the most spin in HSE06", "place_Å": "0.74 -0.65 0.38", "neighbours": "1 Zr at 2.12 Å, 1 O at 2.17 Å and 3 Y at 2.30 to 2.52 Å", "spin_on_each_atom": {"HSE06": 0.605, "DD-PBE0": 0.612, "r²SCAN": 0.568, "PBEsol": 0.51}, "spin_in_its_sphere_in_HSE06": {"s": 0.011, "p": 0.509}, "isotropic_a_MHz": {"HSE06": -53.7, "DD-PBE0": -54.3, "r²SCAN": -84.6, "PBEsol": -34.7}, "core's_part_of_a_in_HSE06_MHz": 81.8, "axial_b_MHz": {"HSE06": -95.1, "DD-PBE0": -96.4, "r²SCAN": -89.9, "PBEsol": -78.4}, "principal_values_in_HSE06_MHz": [-244, 41.8, 41.0], "axis_of_b_in_HSE06": "-0.25 -0.25 0.94", "quadrupole_coupling_eQVzz/h_MHz": {"HSE06": -10.7, "DD-PBE0": -10.9, "r²SCAN": -9.83, "PBEsol": -8.48}, "η_in_HSE06": 0.09}, {"nucleus": "⁹¹Zr", "count": 1, "role": "the defect's own", "place_Å": "-0.74 0.65 -0.38", "from_the_nearest_atom_with_the_most_spin_Å": 2.12, "neighbours": "7 O at 2.12 to 2.25 Å", "spin_on_each_atom": {"HSE06": -0.017, "DD-PBE0": -0.017, "r²SCAN": -0.016, "PBEsol": -0.012}, "spin_in_its_sphere_in_HSE06": {"s": -0.003, "p": -0.001, "d": -0.012}, "isotropic_a_MHz": {"HSE06": 15.0, "DD-PBE0": 15.0, "r²SCAN": 13.1, "PBEsol": 11.7}, "axial_b_MHz": {"HSE06": 0.68, "DD-PBE0": 0.69, "r²SCAN": 0.69, "PBEsol": 0.62}, "principal_values_in_HSE06_MHz": [16.4, 14.8, 13.9], "axis_of_b_in_HSE06": "0.67 -0.55 -0.49", "quadrupole_coupling_eQVzz/h_MHz": {"HSE06": -17.4, "DD-PBE0": -17.3, "r²SCAN": -18.0, "PBEsol": -18.4}, "η_in_HSE06": 0.98}, {"nucleus": "¹⁷O", "count": 1, "place_Å": "0.82 -0.13 -1.72", "from_the_nearest_atom_with_the_most_spin_Å": 2.17, "neighbours": "1 O at 2.17 Å, 1 Zr at 2.20 Å and 3 Y at 2.27 to 2.48 Å", "spin_on_each_atom": {"HSE06": 0.345, "DD-PBE0": 0.342, "r²SCAN": 0.346, "PBEsol": 0.345}, "spin_in_its_sphere_in_HSE06": {"s": 0.011, "p": 0.296}, "isotropic_a_MHz": {"HSE06": -70.6, "DD-PBE0": -71.6, "r²SCAN": -82.0, "PBEsol": -49.3}, "core's_part_of_a_in_HSE06_MHz": 48.0, "axial_b_MHz": {"HSE06": -55.7, "DD-PBE0": -55.4, "r²SCAN": -55.3, "PBEsol": -52.7}, "principal_values_in_HSE06_MHz": [-182, -15.2, -14.5], "axis_of_b_in_HSE06": "0.11 -0.26 0.96", "quadrupole_coupling_eQVzz/h_MHz": {"HSE06": -5.02, "DD-PBE0": -4.97, "r²SCAN": -4.88, "PBEsol": -4.75}, "η_in_HSE06": 0.46}, {"nucleus": "¹⁷O", "count": 1, "place_Å": "0.75 -0.68 3.20", "from_the_nearest_atom_with_the_most_spin_Å": 2.82, "neighbours": "4 Y at 2.23 to 2.32 Å", "spin_on_each_atom": {"HSE06": 0.025, "DD-PBE0": 0.024, "r²SCAN": 0.033, "PBEsol": 0.04}, "spin_in_its_sphere_in_HSE06": {"s": 0.001, "p": 0.023}, "isotropic_a_MHz": {"HSE06": -5.48, "DD-PBE0": -5.51, "r²SCAN": -7.25, "PBEsol": -4.24}, "core's_part_of_a_in_HSE06_MHz": 3.72, "axial_b_MHz": {"HSE06": -4.6, "DD-PBE0": -4.48, "r²SCAN": -5.68, "PBEsol": -6.44}, "principal_values_in_HSE06_MHz": [-14.7, -0.9, -0.85], "axis_of_b_in_HSE06": "0.02 -0.07 1.00", "quadrupole_coupling_eQVzz/h_MHz": {"HSE06": -0.72, "DD-PBE0": -0.74, "r²SCAN": -0.77, "PBEsol": -0.69}, "η_in_HSE06": 0.62}, {"nucleus": "¹⁷O", "count": 1, "place_Å": "-1.67 -0.59 1.09", "from_the_nearest_atom_with_the_most_spin_Å": 2.51, "neighbours": "1 Zr at 2.15 Å and 3 Y at 2.22 to 2.34 Å", "spin_on_each_atom": {"HSE06": 0.017, "DD-PBE0": 0.016, "r²SCAN": 0.023, "PBEsol": 0.031}, "spin_in_its_sphere_in_HSE06": {"s": 0.001, "p": 0.016}, "isotropic_a_MHz": {"HSE06": -3.77, "DD-PBE0": -3.77, "r²SCAN": -4.93, "PBEsol": -3.38}, "core's_part_of_a_in_HSE06_MHz": 2.58, "axial_b_MHz": {"HSE06": -3.46, "DD-PBE0": -3.37, "r²SCAN": -4.47, "PBEsol": -5.28}, "principal_values_in_HSE06_MHz": [-10.7, -0.44, -0.17], "axis_of_b_in_HSE06": "0.98 0.17 -0.13", "quadrupole_coupling_eQVzz/h_MHz": {"HSE06": -1.77, "DD-PBE0": -1.78, "r²SCAN": -1.77, "PBEsol": -1.59}, "η_in_HSE06": 0.89}, {"nucleus": "⁸⁹Y", "count": 1, "place_Å": "2.25 -1.93 -0.79", "from_the_nearest_atom_with_the_most_spin_Å": 2.3, "neighbours": "7 O at 2.24 to 2.48 Å", "spin_on_each_atom": {"HSE06": -0.006, "DD-PBE0": -0.006, "r²SCAN": -0.005, "PBEsol": -0.003}, "spin_in_its_sphere_in_HSE06": {"s": -0.002, "p": -0.003, "d": -0.006, "f": 0.001}, "isotropic_a_MHz": {"HSE06": 7.8, "DD-PBE0": 7.99, "r²SCAN": 5.75, "PBEsol": 4.21}, "axial_b_MHz": {"HSE06": -0.68, "DD-PBE0": -0.68, "r²SCAN": -0.71, "PBEsol": -0.75}, "principal_values_in_HSE06_MHz": [8.77, 8.19, 6.45], "axis_of_b_in_HSE06": "-0.44 0.11 0.89"}, {"nucleus": "⁸⁹Y", "count": 1, "place_Å": "2.31 0.76 -3.19", "from_the_nearest_atom_with_the_most_spin_Å": 4.15, "neighbours": "6 O at 2.25 to 2.30 Å", "spin_on_each_atom": {"HSE06": 0.004, "DD-PBE0": 0.004, "r²SCAN": 0.004, "PBEsol": 0.006}, "spin_in_its_sphere_in_HSE06": {"p": 0.006, "d": 0.003, "f": 0.002}, "isotropic_a_MHz": {"HSE06": -4.01, "DD-PBE0": -4.08, "r²SCAN": -4.0, "PBEsol": -3.23}, "axial_b_MHz": {"HSE06": -1.53, "DD-PBE0": -1.5, "r²SCAN": -1.66, "PBEsol": -1.77}, "principal_values_in_HSE06_MHz": [-7.07, -2.51, -2.45], "axis_of_b_in_HSE06": "0.76 0.35 -0.54"}, {"nucleus": "⁸⁹Y", "count": 1, "place_Å": "-0.31 -2.25 2.02", "from_the_nearest_atom_with_the_most_spin_Å": 2.52, "neighbours": "7 O at 2.23 to 2.52 Å", "spin_on_each_atom": {"HSE06": 0.005, "DD-PBE0": 0.005, "r²SCAN": 0.005, "PBEsol": 0.006}, "spin_in_its_sphere_in_HSE06": {"p": 0.004, "d": 0.004, "f": 0.002}, "isotropic_a_MHz": {"HSE06": -0.37, "DD-PBE0": -0.54, "r²SCAN": 0.48, "PBEsol": 1.08}, "axial_b_MHz": {"HSE06": -1.4, "DD-PBE0": -1.43, "r²SCAN": -1.41, "PBEsol": -1.24}, "principal_values_in_HSE06_MHz": [-3.18, 1.05, 1.02], "axis_of_b_in_HSE06": "-0.46 -0.51 0.73"}], "agreement_between_methods": {"about": "Each is against HSE06. The overlap is 1 − Σ|s − s′|/Σ(|s| + |s′|) over all atoms, and is 1 where their spins are the same. The counts and the mean are over the shells above that have a principal value of 5 MHz or more in HSE06, and the mean is of the changes' sizes, in the principal value whose axis lies nearest to that of HSE06's largest. DD-PBE0 has nearly HSE06's share of exact exchange in this host, so their agreement is little test.", "DD-PBE0": {"overlap_of_the_atoms'_spins": 0.99, "shells_with_the_same_sign_of_a": "7 of 7", "same_strongest_shell": true, "mean_change_in_the_largest_principal_value_percent": 1}, "r²SCAN": {"overlap_of_the_atoms'_spins": 0.96, "shells_with_the_same_sign_of_a": "7 of 7", "same_strongest_shell": true, "mean_change_in_the_largest_principal_value_percent": 16}, "PBEsol": {"overlap_of_the_atoms'_spins": 0.91, "shells_with_the_same_sign_of_a": "7 of 7", "same_strongest_shell": true, "mean_change_in_the_largest_principal_value_percent": 21}}, "host_crystal": {"space_group": "Ia-3", "primitive_cell_Å": ["5.3045 5.3045 5.3045", "5.3045 -5.3045 -5.3045", "-5.3045 5.3045 -5.3045"], "supercell_matrix": [[-1, 1, 0], [0, -1, 1], [1, 2, 1]], "nearest_image_Å": 15}, "run_times": ["a rough start in PBEsol or PBEsol+U, an HSE06 relaxation, and the couplings in HSE06 and then in the three other methods, in VASP (161 atoms): 9,513 s on 32 vCPUs (AMD EPYC)."]}